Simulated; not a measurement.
{"formula": "Pd7AuSb2", "space_group": "I4/mmm", "property": "optical response and colour of a metal", "method": {"name": "r²SCAN", "program": "dft", "known_error": "In our tests on 21 metals, its reflectance near 633 nm missed the measured one by 4 percentage points in the median, but by 19 to 28 in copper, TiN and AuAl₂, and in an earlier test by 38 in VN."}, "notes": ["The spectrum is that of independent particles, without local fields or spin–orbit coupling. The free electrons' damping isn't calculated, but taken as 0.1 eV. The transitions between bands are smeared by 0.1 eV, and their lifetimes, which would smooth peaks and dips, are left out.", "A reflectance is a flat surface's at normal incidence, and the colour is that of its mirror reflection in daylight. They and ε are means over polarisations. The film is free-standing and has that mean ε, and the sunlight is AM1.5G. The sphere is far smaller than the wavelength, and a value for a range is a mean over photon energy.", "The lowest plasmon is taken as the first energy at which ε₁ rises through zero with an ε₂ under 2, or under 5 if that zero is sharp."], "values": {"unscreened_plasma_energy_of_free_electrons_eV": 5.29, "least_unscreened_plasma_energy_over_polarisations_eV": 4.94, "polarisation_of_plasmon_and_onset": "along c", "lowest_plasmon_eV": null, "interband_onset_eV": null, "reflectance_percent": {"450 nm": 51, "550 nm": 57, "633 nm": 60, "650 nm": 60}, "permittivity_at_633_nm": {"ε1": -6.4, "ε2": 16}, "interband_ε2": {"0.5 eV": 90, "0.75 eV": 37, "1 eV": 27, "1.25 eV": 22, "1.5 eV": 17, "2 eV": 15, "3 eV": 12, "5 eV": 5.0}, "plasmonic_quality_−ε1/ε2_at_633_nm": 0.4, "colour_CIELAB": {"L*": 80, "a*": 0, "b*": 5, "C*": 5}, "sunlight_absorbed_by_an_opaque_piece_percent": 35, "daylight_through_a_10_nm_film_percent": 29, "width_of_hyperbolic_range_eV": 0.0, "absorption_of_a_small_sphere_in_water_um2_per_um3": {"400 to 700 nm": 20, "700 to 1350 nm": 5.3}, "mean_interband_ε2_from_800_to_2500_nm": 32}, "structure": {"cell": {"a": 4.016, "c": 21.978}, "sites": [["Pd", "2a", 0, 0, 0], ["Pd", "4d", 0, 0.5, 0.25], ["Pd", "8g", 0, 0.5, 0.091], ["Au", "2b", 0, 0, 0.5], ["Sb", "4e", 0, 0, 0.168]], "relaxed_in": "r²SCAN", "starting_structure": "a calculated one from the Alexandria database"}, "ground_state": {"method": "r²SCAN", "program": "dft", "energy_above_hull_meV_per_atom": 71, "magnetic_order": "none"}, "notes_on_the_results": {"notes": ["The free electrons' plasma energy is 5.29 eV (4.9 across c and 5.9 along c). The plasmon is given for light polarised along c, where the crystal conducts best. That polarisation's ε₁ first rises through zero at 8.38 eV, but with an ε₂ of 2.6 that is too damped to count as a plasmon. With such a loss a zero counts only if its width is under a fifth of its energy, and this one's width is 3.62 eV. That polarisation has no plasmon up to 24 eV.", "For light polarised along c, the ε₂ of the transitions between bands is already over 1 at 0.3 eV, the lowest energy that is looked at, so no onset is given.", "At 633 nm, depending on the polarisation, it reflects 57% across c and 64% along c, a contrast of 6 points by the unrounded values.", "The absorption of a small sphere of it in water has no strong, clear peak between 0.5 and 5 eV, but rises to 81 μm² per μm³ by 5 eV. The sphere's plasmon needs ε₁ near −3.5 and a small ε₂.", "From 6.75 eV to 8 eV, the highest that is looked at, ε₁ is negative for one polarisation and positive for another, and that is the widest of several such stretches. But to count as hyperbolic it has to be larger in size than ε₂ in both, and no such range is 0.05 eV wide. Within that stretch it comes nearest at 7.88 eV, where ε is 0.37 + 2.9i across c and −0.40 + 3.2i along c."]}, "run_times": {"this_property": ["r²SCAN single point with independent-particle optics (10 atoms, 324 k-points, 162-point k-mesh for the optics, 177 bands, k·p interpolation between the k-points): 3.6 min on 4 vCPUs (Intel Xeon)."]}}